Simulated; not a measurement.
{"formula": "LaNbO4", "space_group": "P2/c", "property": "dielectric response", "method": {"name": "r²SCAN perturbation theory, at 0 K", "program": "dft", "known_error": "In our tests against measurements, in r²SCAN, electronic permittivities under 5, in transition metals' compounds, were typically 10% off (4 crystals), and static ones under 20 were 4% off (85, mostly measured at room temperature)."}, "notes": ["The indices and the reflectance, at normal incidence, hold well below the gap and above the vibrations, and the polarisability is by Clausius and Mossotti's relation. A single permittivity is a mean over directions, and the single index and the reflectance follow from the mean electronic permittivity. The principal indices are listed lowest first, and the birefringence is their spread.", "Tensors have x along a and y in the plane of a and b, and a Born tensor is that of the atom at its site's listed position, with a row for each direction of the field. An element's sites are numbered in the structure's order.", "The listed frequencies are harmonic, at Γ and transverse, with each degenerate set given once. Stability away from Γ wasn't calculated.", "The remaining notes are on the crystal's structure and ground state.", "In a wide-gap oxide of Ti, V, Nb, Ta, Mo or W, the gap in r²SCAN is typically 0 to 15% below the measured edge of absorption, by our tests."], "caution": "Some of these results are doubtful; see the notes after them.", "values": {"static_permittivity": 17.6, "electronic_permittivity": 4.56, "ionic_permittivity": 13.1, "refractive_index": 2.13, "principal_refractive_indices": [2.091, 2.102, 2.209], "birefringence": 0.117, "reflectance_below_the_gap": 0.131, "electronic_polarisability_Å3_per_formula_unit": 10.7, "static_permittivity_tensor": [[22.3, 0, 3.1], [0, 14.6, 0], [3.1, 0, 16.0]], "electronic_permittivity_tensor": [[4.8, 0, 0.17], [0, 4.37, 0], [0.17, 0, 4.49]], "born_charges_e": [{"site": "La", "mean": 4.54, "tensor": [[5.02, 0, 0.22], [0, 4.18, 0], [0.17, 0, 4.42]]}, {"site": "Nb", "mean": 5.52, "tensor": [[5.83, 0, 0.27], [0, 5.35, 0], [0.49, 0, 5.39]]}, {"site": "O1", "mean": -2.51, "tensor": [[-2.7, -1.28, -1.0], [-1.28, -2.67, -0.31], [-1.11, -0.38, -2.17]]}, {"site": "O2", "mean": -2.52, "tensor": [[-2.72, 0.16, 0.76], [0.18, -2.1, -0.51], [0.78, -0.47, -2.73]]}], "infrared_active_frequencies_cm-1": [153, 155, 174, 204, 225, 251, 277, 304, 368, 387, 504, 511, 566, 638, 764], "permittivity_that_each_adds": [1.26, 1.13, 3.98, 0.01, 0.45, 1.29, 0.45, 0.02, 1.0, 1.0, 0.08, 0.95, 0.52, 0.83, 0.08], "other_optical_frequencies_cm-1": [109, 122, 128, 147, 172, 184, 237, 271, 294, 320, 372, 381, 468, 471, 593, 619, 639, 788], "highest_polar_longitudinal_frequency_cm-1": 825}, "measured": ["Measured on LaNbO4 (C2/c): highest zone-centre phonon 803 cm⁻¹ (at room temperature, by Raman spectroscopy, on a polycrystal).", "Measured on LaNbO4 (fergusonite, C2/c): refractive index 2.077 (single crystal, least principal value).", "Measured on LaNbO4 (C2/c): refractive index 2.2 (at 589 nm, greatest principal value).", "Measured on LaNbO4 (C2/c): static permittivity 20 (ceramic, at microwave frequency).", "Measured on LaNbO4 (C2/c): static permittivity 19.3 (ceramic, at microwave frequency).", "Measured on LaNbO4 (C2/c): static permittivity 19.3 (powder, microwave dielectric measurement)."], "structure": {"cell": {"a": 5.299, "b": 5.711, "c": 5.496, "beta": 95.76}, "sites": [["La", "2e", 0, 0.2396, 0.25], ["Nb", "2f", 0.5, 0.69, 0.25], ["O", "4g", 0.2627, 0.0981, 0.6105], ["O", "4g", 0.275, 0.4393, 0.9834]], "relaxed_in": "r²SCAN", "starting_structure": "a calculated one from the Alexandria database"}, "ground_state": {"method": "r²SCAN", "program": "dft", "energy_above_hull_meV_per_atom": 7, "magnetic_order": "none"}, "notes_on_the_results": {"notes": ["The k-mesh may be coarse for the vibrations. It wasn't refined further, since a small error in their forces would change the static permittivity by under 4%.", "Of the 13.1 that the ions add to the mean permittivity, 3.98 comes from the vibration at 174 cm⁻¹ (kinetic energy 55% O and 38% La), 1.29 from that at 251 cm⁻¹ (93% O) and 1.26 from that at 153 cm⁻¹ (52% La, 33% Nb and 15% O). The polar vibrations' mean frequency, weighted by what each adds and taken over inverse squares, is 212 cm⁻¹.", "The lowest optical vibration's kinetic energy is 69% La and 24% Nb, and the highest one's 94% O.", "The structure's symmetry forbids piezoelectricity.", "The remaining notes are on the crystal's structure and ground state.", "The crystal lies 7 meV per atom above another structure of this formula, a measured one (COD 1525401) in space group C2/c."]}, "run_times": {"this_property": ["r²SCAN DFPT Γ-point phonons, permittivity and Born charges with their ground state (12 atoms, 60 k-points, further k-points of its own for the field's response): 22 s on 16 vCPUs (AMD EPYC)."]}}